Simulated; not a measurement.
{"formula": "TmPO4", "space_group": "I4_1/amd", "property": "the elastic constants, and the bulk, shear and Young's moduli", "method": {"name": "small strains, starting from the crystal as relaxed in r²SCAN", "program": "our DFT code", "run_in": "r²SCAN", "as_run": ["Our DFT code strained the relaxed crystal, in r²SCAN."], "in_general": "The cell is strained slightly along each independent direction, its atoms are relaxed, and the elastic constants are read from the stresses, in the ground state's own method and magnetic order. The moduli are Hill's means for a dense polycrystal at 0 K. They say how a perfect crystal gives at first, and nothing of when it yields or breaks. Our DFT code, VASP or ABINIT gives the forces and stresses, and our own scripts fit the constants to them. Outside our DFT code they also relax the atoms, and they correct VASP's stress for its cutoff.", "caveats": ["Our PAW files hold the 4f electrons of Tm in the core, as those of a trivalent ion, so its 4f moments and levels are left out unless a method treats that shell by name."]}, "notes": ["Our DFT code strained the relaxed crystal, in r²SCAN."], "caution": "Some of these results are doubtful; see the notes after them.", "values": {"bulk_modulus_in_GPa": 164, "shear_modulus_in_GPa": 76, "Young's_modulus_in_GPa": 198}, "structure": {"origin_choice": 2, "cell": {"a": 6.803, "c": 5.947}, "sites": [["Tm", "4a", 0, 0.75, 0.125], ["P", "4b", 0, 0.25, 0.375], ["O", "16h", 0, 0.0735, 0.2129]], "relaxed_in": "r²SCAN", "starting_structure": "a measured one from the Crystallography Open Database"}, "notes_on_the_results": {"notes": ["Elastic constants in GPa (atoms relaxed under strains of about 1%, x along a and y in the plane of a and b): C₁₁ = 309, C₁₂ = 34.2, C₁₃ = 107, C₃₃ = 403, C₄₄ = 87.6, C₆₆ = 23.3.", "A polycrystal, by Hill's mean: bulk modulus 164 GPa, shear modulus 76.1 GPa, Young's modulus 198 GPa, Poisson's ratio 0.30. The crystal is so anisotropic that the mean is only a rough guide, since Reuss's and Voigt's bounds put the shear modulus between 61.1 and 91.2 GPa."]}, "run_times": {"this_calculation": ["Our DFT code, r²SCAN relaxation in a fixed cell for the elastic constants, 2 runs (12 atoms, 5×5×5 k-mesh, 5 steps): 6 to 14 s each on 16 vCPUs (AMD EPYC).", "Our DFT code, r²SCAN relaxation in a fixed cell for the elastic constants, 2 runs (12 atoms, 5×5×5 k-mesh, 4 steps): 11 to 12 s each on 4 vCPUs (AMD EPYC).", "Together these used 6.9 vCPU-minutes."]}}